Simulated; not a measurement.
{"material": "amorphous SiO₂/largely crystalline HfO₂ with an oxide layer of 50% Ca and 50% La", "family": "dipole layers between amorphous silica and largely crystalline hafnia", "design": {"dopant": "Ca", "codopant": "La", "share": 50}, "added_cations_1e14_per_cm2": {"Ca": 3.63, "La": 3.63}, "method": "Learned potentials made this structure. NEP89 quenched the two films, and PET-MAD relaxed them, and then, with every mass set to 25 u, melted the middle of the stack at 5000 K, held it at 3200 K for 4.5 ps, cooled it to 1400 K in 9 ps and then to 100 K, and relaxed it. r²SCAN at 500 eV (PAW, Γ point, dipole correction) then relaxed it for up to 12 steps, towards 0.12 eV/Å. Atoms tagged 0 stayed where the potentials put them, and those tagged 2 moved as one body. The undoped stacks' and crystalline oxides' values were calculated beforehand in the DFT code, with the same PAW files. A threshold shift is the vacuum step of a blank, which is the same stack with a layer of HfO₂, less this stack's.", "check_against_measurements": "This method missed its check: for six elements, differences between mean shifts were 0.32 V off, where 0.25 was allowed and predicting no change gives 0.44. That supports a large change's direction, and not its size. The other quantities are unchecked. No measured shift was compared for Ca.", "limits": "There is no silicon channel, gate metal or fixed charge, and the layer was put at the interface by hand. The potentials have no explicit long-range electrostatics. PET-MAD's energies favour large dipoles more than r²SCAN's do, so it probably exaggerates differences between layers. The slab's free faces can set its gap. The melt's height is fixed by an assumed volume for each oxide, which the added thickness mostly repeats.", "note": "This is one small glass. Its step scatters from glass to glass by 0.6 to 1.2 V, depending on the layer, so only the mean of many is a prediction. A state's shares are as the DFT code divides it among the atoms, and another division would give other shares.", "zero_of_the_shifts": "The blank only adds HfO₂ to HfO₂, which should shift nothing, yet its vacuum step lies 0.26 ± 0.05 V from that of the stack with no layer, for an unknown cause. So the zero of these shifts is unsure by about that much, and those from the blank were mostly more negative than the measured ones.", "threshold_shift_of_all_cells_V": {"mean": -0.722, "standard_error": 0.076, "cells": 127, "mean_from_the_stack_with_no_layer": -0.454}, "r2SCAN": {"vacuum_step_hafnia_less_silica_eV": -2.009, "slab_gap_eV": 3.309, "highest_filled_state_shares": {"O": 0.94, "Si": 0.05, "Hf": 0.0, "Ca": 0.01, "La": 0.0}, "lowest_empty_state_shares": {"O": 0.39, "Si": 0.0, "Hf": 0.61, "Ca": 0.0, "La": 0.0}, "threshold_shift_V": 0.18, "largest_force_left_eV_per_angstrom": 0.054, "dopants": {"Ca": {"effective_coordination_number": 5.2, "oxygen_bond_angstrom": 2.35, "share_of_its_oxygens_on_Si": 0.58, "share_of_its_oxygens_on_Hf": 0.47}, "La": {"effective_coordination_number": 5.67, "oxygen_bond_angstrom": 2.451, "share_of_its_oxygens_on_Si": 0.35, "share_of_its_oxygens_on_Hf": 0.59}}, "Si_O_Si_bridges": 43, "oxygens_on_one_Si": 10, "O_O_bonds": 0}, "structure_from_the_learned_potentials": {"cell_angstrom": [10.5, 10.5, 29.0], "elements": "O O Si O O Si O O O O Si Si O Si O O Si Si Si O Si O O O Si Si O O O O Si Si O O O O Si O O O O O Si O Si Si O Si O O O O Si O O O O O O O O Si O Si Si Si O O Si O O O O O Hf O O O O O O Hf Hf Hf Hf O Hf Hf O O O O O O O Hf O Hf O O O O O O Hf O Hf Hf O O Hf O Hf O O O O O Hf Hf Hf O O Hf O O O Hf O O O Hf Hf O O Hf O O O O Hf Hf O O O O O Ca La O La O O O O La Ca Ca O Ca La O", "tags": "100111001101111001110010100101000110100000010100001100010110011111110101211221212111122111112222212112211222112221221111111122221112212212112222111111111111111111", "positions_angstrom": [[9.849, 2.862, 12.075], [4.109, 6.675, 7.478], [1.584, 4.051, 8.001], [9.089, 8.924, 12.19], [4.262, 8.987, 12.472], [2.383, 5.252, 10.71], [2.352, 7.379, 5.725], [8.678, 5.124, 7.618], [5.206, 0.725, 10.491], [8.853, 3.324, 9.694], [1.629, 8.667, 6.445], [7.189, 6.0, 11.955], [2.51, 0.539, 12.981], [1.593, 8.159, 9.739], [2.032, 8.622, 13.657], [1.655, 8.47, 8.072], [7.398, 9.168, 8.534], [0.979, 7.516, 14.24], [8.287, 10.059, 11.372], [5.338, 1.852, 13.096], [3.836, 0.393, 6.303], [2.869, 3.189, 7.533], [1.668, 4.78, 12.049], [0.127, 3.354, 7.837], [2.707, 9.54, 12.432], [7.943, 5.652, 6.254], [7.91, 9.407, 5.434], [0.027, 7.903, 10.202], [6.96, 10.434, 7.614], [0.195, 7.031, 12.833], [5.672, 6.67, 7.898], [6.789, 10.482, 5.993], [5.194, 10.15, 5.753], [2.126, 9.239, 10.888], [7.042, 0.02, 12.335], [5.534, 3.272, 6.659], [9.78, 7.584, 11.594], [0.074, 8.82, 5.957], [6.182, 8.06, 8.593], [6.534, 6.389, 6.566], [7.602, 4.289, 5.382], [2.514, 9.981, 6.051], [3.943, 3.288, 6.304], [2.778, 1.709, 10.05], [9.007, 8.393, 6.16], [5.23, 7.755, 12.944], [3.984, 0.674, 7.908], [2.973, 6.073, 6.472], [8.116, 2.613, 7.285], [3.692, 1.853, 5.549], [7.221, 2.314, 11.343], [1.676, 4.318, 9.581], [9.042, 3.619, 8.133], [3.614, 4.779, 5.65], [7.008, 1.477, 5.349], [3.977, 4.902, 10.766], [8.846, 6.849, 5.607], [2.353, 6.782, 10.121], [6.442, 4.739, 11.238], [8.65, 8.45, 7.758], [5.913, 5.393, 8.866], [4.188, 1.509, 9.398], [9.216, 0.77, 10.839], [8.8, 2.359, 10.999], [6.046, 1.278, 11.776], [5.339, 4.435, 10.032], [8.697, 6.37, 11.344], [5.092, 2.96, 9.407], [7.038, 2.917, 6.119], [7.696, 9.419, 10.05], [1.665, 5.462, 7.223], [6.29, 7.342, 11.776], [0.391, 5.983, 23.645], [3.503, 1.138, 17.74], [2.685, 4.301, 19.458], [8.032, 7.724, 21.636], [5.311, 0.729, 21.831], [1.461, 5.936, 19.973], [8.076, 2.472, 23.59], [6.593, 9.366, 19.773], [0.386, 2.483, 23.65], [5.175, 9.377, 18.188], [2.69, 7.568, 19.508], [0.087, 6.103, 18.472], [5.371, 5.848, 18.122], [0.384, 9.486, 23.651], [6.784, 4.224, 23.218], [7.807, 7.734, 19.458], [2.925, 3.587, 14.663], [0.951, 2.492, 16.399], [7.992, 9.412, 15.97], [6.562, 3.792, 18.344], [8.032, 4.222, 21.632], [8.076, 9.469, 23.596], [5.311, 4.229, 21.828], [1.534, 7.734, 23.222], [0.061, 0.731, 21.834], [2.566, 0.96, 19.462], [2.782, 7.74, 21.635], [10.177, 4.872, 15.096], [7.46, 5.573, 13.493], [8.031, 0.721, 21.638], [5.311, 7.732, 21.83], [9.541, 4.25, 18.154], [5.085, 2.46, 17.802], [0.059, 7.734, 21.835], [4.196, 2.48, 22.117], [6.782, 7.724, 23.221], [6.773, 5.968, 19.612], [4.746, 9.69, 16.268], [1.532, 0.734, 23.225], [8.081, 5.968, 23.591], [9.447, 2.478, 22.119], [8.885, 2.407, 19.974], [5.635, 2.477, 23.645], [2.827, 9.485, 23.595], [1.573, 4.966, 17.665], [3.965, 2.534, 19.953], [8.064, 4.3, 19.524], [10.444, 2.302, 18.084], [1.429, 4.46, 15.708], [8.929, 0.98, 17.797], [4.024, 4.261, 17.908], [7.888, 0.539, 19.494], [2.782, 4.232, 21.632], [2.832, 5.984, 23.586], [2.829, 2.487, 23.594], [9.449, 5.978, 22.119], [3.63, 9.516, 19.732], [1.918, 6.454, 15.05], [4.02, 5.952, 19.951], [9.445, 9.481, 22.122], [6.78, 0.724, 23.222], [6.187, 0.81, 18.334], [5.638, 5.978, 23.642], [4.199, 5.981, 22.113], [9.133, 9.442, 19.828], [0.061, 4.229, 21.834], [9.244, 6.038, 20.039], [1.145, 7.892, 18.31], [1.536, 4.231, 23.22], [4.194, 9.481, 22.12], [5.634, 9.477, 23.648], [2.782, 0.738, 21.638], [6.067, 8.313, 14.248], [9.036, 7.319, 17.802], [5.684, 5.787, 16.138], [2.989, 1.438, 15.31], [7.801, 7.146, 15.533], [1.382, 2.735, 19.505], [10.088, 9.422, 17.158], [4.46, 6.452, 13.505], [10.337, 8.095, 15.206], [0.922, 0.454, 18.508], [6.447, 7.781, 17.837], [6.42, 0.105, 14.95], [9.95, 4.83, 12.944], [1.658, 2.349, 11.733], [3.965, 7.504, 17.928], [3.982, 7.525, 15.529], [5.08, 4.22, 14.158], [5.27, 2.297, 15.861]]}, "structure_after_r2SCAN": {"cell_angstrom": [10.5, 10.5, 29.0], "elements": "O O Si O O Si O O O O Si Si O Si O O Si Si Si O Si O O O Si Si O O O O Si Si O O O O Si O O O O O Si O Si Si O Si O O O O Si O O O O O O O O Si O Si Si Si O O Si O O O O O Hf O O O O O O Hf Hf Hf Hf O Hf Hf O O O O O O O Hf O Hf O O O O O O Hf O Hf Hf O O Hf O Hf O O O O O Hf Hf Hf O O Hf O O O Hf O O O Hf Hf O O Hf O O O O Hf Hf O O O O O Ca La O La O O O O La Ca Ca O Ca La O", "tags": "100111001101111001110010100101000110100000010100001100010110011111110101211221212111122111112222212112211222112221221111111122221112212212112222111111111111111111", "positions_angstrom": [[9.879, 2.78, 12.077], [4.109, 6.675, 7.478], [1.584, 4.051, 8.001], [9.102, 8.908, 12.12], [4.172, 9.032, 12.167], [2.349, 5.278, 10.694], [2.352, 7.379, 5.725], [8.678, 5.124, 7.618], [5.296, 0.68, 10.338], [8.916, 3.361, 9.706], [1.629, 8.667, 6.445], [7.114, 6.048, 11.773], [2.419, 0.503, 12.905], [1.536, 8.149, 9.683], [2.017, 8.562, 13.494], [1.655, 8.47, 8.072], [7.398, 9.168, 8.534], [0.912, 7.462, 14.005], [8.316, 10.065, 11.326], [5.283, 1.885, 12.862], [3.836, 0.393, 6.303], [2.869, 3.189, 7.533], [1.605, 4.818, 12.016], [0.127, 3.354, 7.837], [2.618, 9.544, 12.28], [7.943, 5.652, 6.254], [7.91, 9.407, 5.434], [-0.044, 7.866, 10.031], [6.96, 10.434, 7.614], [0.162, 6.98, 12.597], [5.672, 6.67, 7.898], [6.789, 10.482, 5.993], [5.194, 10.15, 5.753], [1.958, 9.286, 10.791], [7.064, 0.057, 12.261], [5.534, 3.272, 6.659], [9.713, 7.576, 11.418], [0.074, 8.82, 5.957], [6.182, 8.06, 8.593], [6.534, 6.389, 6.566], [7.602, 4.289, 5.382], [2.514, 9.981, 6.051], [3.943, 3.288, 6.304], [2.833, 1.7, 10.105], [9.007, 8.393, 6.16], [5.124, 7.802, 12.651], [3.984, 0.674, 7.908], [2.973, 6.073, 6.472], [8.116, 2.613, 7.285], [3.692, 1.853, 5.549], [7.273, 2.316, 11.241], [1.663, 4.328, 9.573], [9.042, 3.619, 8.133], [3.614, 4.779, 5.65], [7.008, 1.477, 5.349], [3.934, 4.864, 10.746], [8.846, 6.849, 5.607], [2.334, 6.81, 10.126], [6.375, 4.705, 11.215], [8.65, 8.45, 7.758], [5.913, 5.393, 8.866], [4.196, 1.495, 9.369], [9.257, 0.742, 10.754], [8.861, 2.324, 10.952], [6.082, 1.287, 11.616], [5.293, 4.418, 9.989], [8.607, 6.394, 11.129], [5.082, 2.952, 9.362], [7.038, 2.917, 6.119], [7.702, 9.394, 10.043], [1.665, 5.462, 7.223], [6.21, 7.367, 11.516], [0.102, 6.039, 23.232], [3.287, 1.126, 17.408], [2.409, 4.35, 19.053], [7.742, 7.78, 21.224], [5.021, 0.785, 21.419], [1.188, 5.984, 19.566], [7.786, 2.529, 23.178], [6.332, 9.436, 19.379], [0.096, 2.539, 23.238], [4.9, 9.451, 17.829], [2.422, 7.617, 19.1], [-0.168, 6.134, 18.054], [5.104, 5.903, 17.739], [0.094, 9.542, 23.239], [6.494, 4.28, 22.805], [7.543, 7.798, 19.046], [2.717, 3.451, 14.241], [0.764, 2.462, 16.048], [7.86, 9.47, 15.629], [6.287, 3.832, 17.998], [7.742, 4.278, 21.22], [7.786, 9.526, 23.184], [5.021, 4.285, 21.415], [1.244, 7.79, 22.81], [-0.229, 0.787, 21.422], [2.289, 1.01, 19.089], [2.492, 7.796, 21.223], [10.047, 4.873, 14.816], [7.43, 5.692, 13.31], [7.742, 0.777, 21.226], [5.021, 7.788, 21.417], [9.256, 4.292, 17.748], [4.827, 2.516, 17.471], [-0.231, 7.79, 21.423], [3.906, 2.536, 21.705], [6.492, 7.781, 22.808], [6.52, 6.028, 19.203], [4.493, 9.769, 15.904], [1.242, 0.79, 22.813], [7.791, 6.024, 23.179], [9.157, 2.534, 21.707], [8.628, 2.463, 19.582], [5.345, 2.533, 23.232], [2.537, 9.541, 23.183], [1.292, 4.917, 17.314], [3.705, 2.596, 19.554], [7.802, 4.354, 19.124], [10.202, 2.374, 17.692], [1.295, 4.407, 15.346], [8.69, 1.07, 17.392], [3.751, 4.312, 17.494], [7.65, 0.603, 19.073], [2.492, 4.288, 21.219], [2.542, 6.04, 23.174], [2.54, 2.543, 23.181], [9.159, 6.034, 21.706], [3.365, 9.56, 19.37], [1.841, 6.386, 14.801], [3.745, 5.997, 19.548], [9.155, 9.537, 21.71], [6.491, 0.78, 22.81], [5.965, 0.858, 17.907], [5.348, 6.034, 23.229], [3.909, 6.037, 21.701], [8.874, 9.501, 19.419], [-0.229, 4.285, 21.421], [8.986, 6.092, 19.625], [0.896, 7.916, 17.902], [1.247, 4.288, 22.808], [3.905, 9.537, 21.708], [5.344, 9.533, 23.236], [2.492, 0.794, 21.226], [5.905, 8.37, 13.974], [8.787, 7.371, 17.42], [5.46, 5.807, 15.786], [2.829, 1.34, 15.053], [7.599, 7.191, 15.231], [1.121, 2.775, 19.14], [9.898, 9.487, 16.776], [4.331, 6.5, 13.17], [10.262, 8.057, 14.942], [0.658, 0.507, 18.153], [6.176, 7.851, 17.445], [6.261, 0.217, 14.732], [9.792, 4.839, 12.686], [1.726, 2.419, 11.792], [3.709, 7.566, 17.542], [3.826, 7.604, 15.163], [4.858, 4.235, 13.823], [5.043, 2.359, 15.55]]}, "run_times": ["melt and quench of 2 cells with the learned potential PET-MAD, 64 runs (162 atoms): 2,109 to 5,651 s each on 4 vCPUs (AMD EPYC, Intel Xeon).", "r²SCAN relaxation, 128 runs (162 atoms): 99 to 1,797 s each on 16 vCPUs (AMD EPYC, Intel Xeon).", "HSE06 single point, 4 runs (162 atoms): 420 to 709 s each on 16 vCPUs (AMD EPYC)."]}